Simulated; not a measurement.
{"formula": "MgIr2Cu", "space_group": "C2/m", "property": "electric field gradients and quadrupole couplings", "method": {"name": "r²SCAN", "program": "dft", "known_error": "These runs use's own PAW data, which differ from the ground state's."}, "notes": ["The gradients are for atoms at rest. Vzz is the tensor's principal value of largest size. A coupling is the size of eQVzz/h, for the isotope's tabulated quadrupole moment Q (Stone, IAEA, INDC(NDS)-0833, 2021).", "Spin–orbit coupling is left out, which can move the gradients at and beside Ir. In our tests it moved some heavy elements' by next to nothing, and Bi's in Bi₂Se₃ by over half."], "caution": "Some of these results are doubtful; see the notes after them.", "structure": {"cell": {"a": 8.756, "b": 2.744, "c": 4.765, "beta": 100.75}, "sites": [["Mg", "2a", 0, 0, 0], ["Ir", "4i", 0.2452, 0, 0.7361], ["Cu", "2d", 0, 0.5, 0.5]], "relaxed_in": "r²SCAN", "starting_structure": "a calculated one from the Alexandria database"}, "values": {"sites": {"Mg": {"Vzz_1e21_V_per_m2": -2.36, "asymmetry": 0.32, "isotope": "25Mg", "quadrupole_coupling_size_MHz": 11.3, "highest_NQR_line_MHz": 3.33}, "Ir": {"Vzz_1e21_V_per_m2": 5.87, "asymmetry": 0.88, "Vzz_axis": "along a", "isotope": "191Ir", "quadrupole_coupling_size_MHz": 116, "highest_NQR_line_MHz": 65.0}, "Cu": {"Vzz_1e21_V_per_m2": -4.43, "asymmetry": 0.47, "isotope": "63Cu", "quadrupole_coupling_size_MHz": 23.6, "highest_NQR_line_MHz": 12.2}}}, "ground_state": {"method": "r²SCAN", "program": "dft", "energy_above_hull_meV_per_atom": 122, "magnetic_order": "none"}, "notes_on_the_results": {"notes": ["By Löwdin's projections in the DFT code, Ir's d orbitals hold 8.20 electrons, and dxy + dx²−y² − (dxz + dyz)/2 − dz² is −0.47, with z along the axis of Vzz. These counts move charge from anions to cations, so they compare only between sites with like neighbours, and to about 0.03 electron. A positive imbalance makes Vzz more positive, but uneven p orbitals, which aren't counted, often outweigh it.", "The gradient at Ir is less sure than the known error says.", "At Mg and Cu, a coarser mesh of k-points may change the gradient by up to a quarter, or by 0.04 × 10²¹ V/m² where it is small.", "Where the asymmetry is near 1, Vzz's sign and axis say little.", "The remaining notes are on the crystal's structure and ground state.", "Spin–orbit coupling takes the ground state's density of states at the Fermi level from 0.74 to 0.50 per eV per atom. So large a change may come from a sharp peak, and is then unreliable."]}, "run_times": {"this_property": ["r²SCAN single point with electric field gradients (4 atoms, 19,000 k-points): 47 s on 16 vCPUs (Intel Xeon).", "r²SCAN single point with electric field gradients on a coarser k-mesh as a check (4 atoms, 7,776 k-points): 3.7 min on 4 vCPUs (Intel Xeon).", "r²SCAN single point (4 atoms, 3,960 k-points): 12 s on 16 vCPUs (AMD EPYC).", "Together these used 30 vCPU-minutes."]}}